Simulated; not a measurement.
{"formula": "Ca2BiGaO6", "space_group": "P2_1/c", "property": "point defect", "of": {"defect": "interstitial H"}, "method": {"name": "HSE06 supercell at one k-point, with the atoms held where r²SCAN left them after a search in PBEsol, and corrected for its size", "program": "VASP 6.6.1, with our DFT code for the band gap and the permittivities, and pydefect 0.10.1 for the correction", "known_error": "Hydrogen's levels were 0.09 eV from measured ones on average in eight semiconductors."}, "notes": ["Charges from +1 to −1 were calculated, in a supercell of 80 atoms whose images lie 11.0 Å apart. There, at one mean-value k-point, away from Γ, VASP relaxed eleven defect structures with PBEsol, and then, with r²SCAN, the best at each charge that the defect held. A relaxation stops, often at its first step in the second functional, once it is predicted to gain under 4 meV more in the first or 8 meV in the second, and that gain is counted. One that runs out of steps may have up to 50 meV left. The size correction (after Kumagai and Oba) uses a static permittivity of 17 to 24 by axis.", "Only its likeliest places were calculated, so a lower one may have been missed. Only the nearest neighbours are listed, so longer bonds may be left out.", "In such a compound of Bi, HSE06's gap may be too wide as well as too narrow, and the levels' depths err with it.", "The remaining notes are on the crystal's structure and ground state.", "The gap in r²SCAN is typically 20 to 30% too narrow, by our tests."], "caution": "Some of these results are doubtful; see the notes after them.", "structure": {"cell": {"a": 5.487, "b": 5.65, "c": 9.539, "beta": 124.71}, "sites": [["Ca", "4e", 0.2663, 0.0554, 0.7512], ["Bi", "2a", 0, 0, 0], ["Ga", "2d", 0.5, 0, 0.5], ["O", "4e", 0.1553, 0.0369, 0.2575], ["O", "4e", 0.2585, 0.6955, 0.0529], ["O", "4e", 0.3626, 0.2083, 0.0536]], "relaxed_in": "r²SCAN", "starting_structure": "a calculated one from the Alexandria database"}, "values": {"host_band_gap_eV": 2.75, "stable_charges": [1, 0], "further_charges_may_be_stable": true, "transition_levels": [{"charges": "+1/0", "above_valence_band_eV": null, "below_conduction_band_eV": null}]}, "ground_state": {"method": "r²SCAN", "program": "our DFT code", "energy_above_hull_meV_per_atom": 8, "magnetic_order": "none"}, "notes_on_the_results": {"notes": ["VASP then ran HSE06 on three of the defect's structures and on the perfect cell, with the atoms held. Those are the states that were stable in r²SCAN or might become so, and the hybrid hasn't tested any other charge. The valence-band top is the perfect cell's highest level, moved by r²SCAN's step from its k-point to the true top, and the gap of 2.7 eV is HSE06's by our DFT code. These values leave out spin–orbit coupling, which widens the ground state's gap by 0.02 eV.", "As the Fermi level rises through the gap, the defect's charge goes from +1 to 0. (+1/0) isn't settled: at a charge of 0, the search for a trapped electron found only one that has at most a quarter of its orbital on any one atom, and whose depth this method can't give. Such a carrier can still be a small polaron that one atom shares with its neighbours. By r²SCAN or r²SCAN+rVV10, with the self-interaction taken out, most that we examined had over two thirds of their orbital on seven atoms. It isn't known whether the defect can turn negative.", "Counting from the valence-band top, the study from r²SCAN's energies, in the same gap, has (+1/0) not settled.", "At a charge of +1, it has 1 O at 1.00 Å.", "In HSE06 some of the charge is in a band at a charge of 0, so that state is left out.", "These further numbers aren't settled. A state at a charge of 0 isn't counted, since some of the charge is in a band. If it is counted, then by HSE06's own states, at +1, 0 and −1, (+1/0) lies 0.22 eV inside the conduction band. The energy of an electron in a wide orbital depends on the cell. At its one k-point, the perfect crystal's lowest empty level lies 0.45 eV above the conduction-band bottom, and the electron gains up to 0.13 eV by exchange with itself."]}, "run_times": {"this_property": ["Our DFT code, r²SCAN single point (20 atoms, 36 k-points): 17 s on 4 vCPUs (Intel Xeon).", "Our DFT code, HSE06 single point with band energies (20 atoms, 40 k-points, bands at 3 k-points): 2.1 min on 16 vCPUs (Intel Xeon).", "Our DFT code, r²SCAN single point with band energies (20 atoms, 72 k-points, bands at 4 k-points): 31 s on 4 vCPUs (Intel Xeon).", "Our DFT code, r²SCAN DFPT Γ-point phonons, permittivity and Born charges with their ground state (20 atoms, 75 k-points, further k-points of its own for the field's response): 2.8 min on 16 vCPUs (Intel Xeon).", "pydefect, finite-size charge corrections, 16 runs: 1 to 3 s each on 4 vCPUs (AMD EPYC), summing to 37 s.", "Its runs, timed or not, include those on the perfect crystal, and the semilocal search for the defect's structures."]}}